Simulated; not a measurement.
{"case": "Cl as an interstitial at the interface of TiSi(010) on Si(110)", "method": "The results below are calculated by density functional theory, and not measured. Each follows the name of its functional. The learned potential PET-MAD relaxed 344 starting structures. From its lowest, the roomiest holes and displacements of the best, r²SCAN in our DFT code (PAW, 500 eV, Gaussian smearing of 0.1 eV) relaxed 35 to 0.02 eV/Å on a shifted 3×3 k-mesh, and gave the listed sites' values on 6×5. The slab has a dipole correction. Its two ends are held, at the distance that PET-MAD's relaxation or else the clean cell gave, unless r²SCAN's stress across it was over 0.3 GPa and so reset that. HSE06, also in our DFT code, ran on the whole cell at r²SCAN's structures. Its value is its difference from r²SCAN on 4×3, added to r²SCAN's. Taking that on 3×3 instead moves the energies and shifts that are given by up to 0.01 eV. For 5 of HSE06's sites our DFT code warned that a state with a gap or unpaired electrons might lie lower, which wasn't pursued. Band edges are the bulk crystal's in the same functional, placed in the cell by the potential at its atoms. For the lower density, only each region's lowest site, and any undistorted rival of a distorted one, were relaxed again by r²SCAN in a wider cell, with spin where they had it and values on 3×3. The meshes leave a change of under about 0.03 eV between the densities unresolved. A site has spin only where a moment is given. Nothing has spin–orbit coupling.", "check_against_measurements": "This method failed its check against measurements: r²SCAN missed 14 segregation and partition energies at silicides and germanides by 0.46 eV (root mean square), against 0.28 eV for guessing zero, though nearly all of those rest on one study each and about half weren't at equilibrium. Its shifts at the lowest site missed 22 measured changes in the effective barrier, mostly at unknown densities of dopant, by 0.26 eV, against 0.29 eV for guessing no change, and had the right sign for only 11 of the 15 that were 0.1 eV or more. No measurement tested the segregation energy from the semiconductor's interior, which site is lowest, the barriers themselves, or any value in HSE06 or at the lower density.", "numerical_checks": "In 24 cases at contacts, r²SCAN single points in VASP came within 0.08 eV of our DFT code's for one segregation energy each and any shift, and a finer k-mesh moved those by up to 0.04 eV. A longer search found no lower site for that energy but for a form of Se in Si that only a dense sheet can take. A slab thinner by a fifth moved four dopants' energies at one contact by up to 0.07 eV from the semiconductor's interior and 0.13 eV from the metal's.", "limits": "This is one ordered interface at 0 K, with one dopant atom in each cell. It has no steps, dislocations, vacancies, clusters or second phases, which can dominate a real sample, and nothing tests whether so much of the dopant would dissolve.", "interface": "Calculated figures here are r²SCAN's, unless another method is named. TiSi (FeB type, space group Pnma, with a = 6.51, b = 3.63 and c = 4.99 Å before straining) is laid with its (010) face on Si(110), and its [1 0 −1] direction along the semiconductor's [0 0 1]. The semiconductor has r²SCAN's own lattice, and the contact is strained to fit it, by −0.2% along that direction and −2.8% across it, with a shear strain of 3.8%. That leaves it under a mean compression of 5.2 GPa, which a relaxed film lacks. That stress raises a dopant's energy inside the contact by about 0.16 eV for each 5 Å³ that it adds, and does the opposite for one that shrinks the crystal. This orientation was picked because it fits a small cell, and needn't be the one in which a real film grows. The Si ends in a plane of 6 Si. The next plane has 2 Si, and the one over it 4 Ti and 4 Si. At the interface, 2 Si lie off the contact's own sites, and are counted with it. The bonds from the semiconductor to the contact, up to 1.2 times the sum of the covalent radii, are 7 Si–Ti of 2.59 to 3.10 Å and 6 Si–Si of 2.33 to 2.62 Å. The slab has 29 Å of the semiconductor under 16 Å of the contact. The contact's far face is held on the strained crystal's sites, and is bare. The clean slab is calculated without spin, though r²SCAN would give that face moments of up to 0.3 μB an atom. Hydrogen closes every bond of the semiconductor's far face. The learned potential PET-MAD searched over where each crystal ends and how the two lie, with single atoms of Ti and Si added or removed, and r²SCAN relaxed 10 of its lowest structures. The lowest of those was taken. Short anneals with that potential then found no lower arrangement of the same atoms. The search may have missed a lower structure, and kept only abrupt ones, so any mixing or further reaction of the two crystals is left out. The structure wasn't compared with a measured one.", "definitions": "The segregation energy is that of the cell with Cl on the lowest site found at the interface, less that with it on the lowest found in one side's interior, both as an interstitial. It is negative where the dopant prefers the interface, which reaches from about 3.6 Å under the boundary to 4.4 Å over it. The boundary is the height at which Si, below, meets TiSi. The energies in sites count from that lowest site at the interface. Every cell is neutral and has one dopant, so in an interior too the dopants form a sheet. Its carriers can pass to the other side, 1 to 2 nm away, so that reference isn't a bulk crystal's at a set Fermi level. The shift is the doped cell's barrier for electrons less the clean cell's, from the electrostatic potential at the deep atoms of each side, so that it includes any band bending in the first 1 to 2 nm. The barrier for holes changes by as much the other way. A barrier lies between the Fermi level and a band edge of bulk Si, and is negative where the Fermi level is in that band. Cl was also tried in place of Si or Ti, with DFT only where the potential put that near the lowest. Sites that replace different atoms are compared at the chemical potentials that the crystals Si and TiSi set.", "warnings": ["Some of these results are doubtful; see the notes after them."], "dopant_density_in_1e14_per_cm2": 1.59, "segregation_energy_eV": {"from the interior of Si": {"r2SCAN": -2.05, "HSE06": -2.19}, "from the interior of TiSi": {"r2SCAN": -4.15, "HSE06": -4.46}}, "electron_barrier_shift_eV": {"r2SCAN": 0.11, "HSE06": 0.13}, "lowest_site_at_the_interface": {"relaxed_in": "r2SCAN", "place": "the interface", "sort": "as an interstitial", "height_over_the_boundary_A": 0.0, "neighbours": "1 Si at 2.27 Å and 2 Ti at 2.37 to 2.63 Å", "largest_move_of_another_atom_A": 0.6}, "partition_energy_eV": {"inside TiSi less inside Si": {"r2SCAN": 2.1, "HSE06": 2.27}}, "barriers_eV": {"r2SCAN": {"clean": {"for electrons": 0.29, "for holes": 0.49}, "doped": {"for electrons": 0.4, "for holes": 0.38}}, "HSE06": {"clean": {"for electrons": 0.42, "for holes": 0.73}, "doped": {"for electrons": 0.55, "for holes": 0.6}}}, "at_a_lower_density_in_r2SCAN": {"dopant_density_in_1e14_per_cm2": 0.8, "segregation_energy_eV": {"from the interior of Si": -1.99, "from the interior of TiSi": -3.94}, "electron_barrier_shift_eV": 0.05, "neighbours_at_the_interface": "2 Ti at 2.30 to 2.62 Å and 1 Si at 2.44 Å"}, "over_all_sorts_of_site_in_r2SCAN": {"lowest_sort": {"at the interface": "in place of Si", "inside Si": "as an interstitial", "inside TiSi": "in place of Si"}, "segregation_energy_eV": {"from the interior of Si": -3.08, "from the interior of TiSi": -2.9}, "electron_barrier_shift_eV": -0.14}, "sites": [{"relaxed_in": "r2SCAN", "place": "the interior of Si", "sort": "as an interstitial", "height_over_the_boundary_A": -14.9, "neighbours": "2 Si at 2.18 to 2.19 Å", "largest_move_of_another_atom_A": 0.8, "counts_as_the_interface": false, "energy_eV": {"r2SCAN": 2.05, "HSE06": 2.19}, "raises_the_upper_ends_levels_against_the_lowers_by_eV": {"r2SCAN": 0.34}}, {"relaxed_in": "r2SCAN", "place": "the interface", "sort": "as an interstitial", "height_over_the_boundary_A": -1.5, "neighbours": "2 Si at 2.30 to 2.31 Å", "largest_move_of_another_atom_A": 1.1, "counts_as_the_interface": true, "energy_eV": {"r2SCAN": 0.0, "HSE06": -0.11}, "electron_barrier_shift_eV": {"r2SCAN": 0.11, "HSE06": 0.13}}, {"relaxed_in": "r2SCAN", "place": "the first atomic layer of Si", "sort": "in place of Si", "height_over_the_boundary_A": -1.1, "neighbours": "1 Si at 2.12 Å", "replaces_atom": 85, "moved_off_that_site_A": 0.6, "largest_move_of_another_atom_A": 1.0, "counts_as_the_interface": true, "energy_eV": {"r2SCAN": -1.03, "HSE06": -0.89}, "electron_barrier_shift_eV": {"r2SCAN": -0.14, "HSE06": -0.16}}, {"relaxed_in": "r2SCAN", "place": "the interface", "sort": "as an interstitial", "height_over_the_boundary_A": -0.3, "neighbours": "1 Si at 2.21 Å and 1 Ti at 2.36 Å", "largest_move_of_another_atom_A": 0.8, "counts_as_the_interface": true, "energy_eV": {"r2SCAN": 0.14}, "electron_barrier_shift_eV": {"r2SCAN": -0.02}}, {"relaxed_in": "r2SCAN", "place": "the interface", "sort": "as an interstitial", "height_over_the_boundary_A": 0.0, "neighbours": "1 Si at 2.27 Å and 2 Ti at 2.37 to 2.63 Å", "largest_move_of_another_atom_A": 0.6, "counts_as_the_interface": true, "energy_eV": {"r2SCAN": 0.0, "HSE06": 0.0}, "electron_barrier_shift_eV": {"r2SCAN": 0.11, "HSE06": 0.13}}, {"relaxed_in": "r2SCAN", "place": "the interface", "sort": "as an interstitial", "height_over_the_boundary_A": 0.0, "neighbours": "1 Si at 2.18 Å and 2 Ti at 2.47 to 2.50 Å", "largest_move_of_another_atom_A": 1.1, "counts_as_the_interface": true, "energy_eV": {"r2SCAN": 0.05}, "electron_barrier_shift_eV": {"r2SCAN": 0.1}}, {"relaxed_in": "r2SCAN", "place": "the interior of TiSi", "sort": "as an interstitial", "height_over_the_boundary_A": 7.1, "neighbours": "4 Ti at 2.29 to 2.39 Å and 1 Si at 2.35 Å", "largest_move_of_another_atom_A": 1.2, "counts_as_the_interface": false, "energy_eV": {"r2SCAN": 4.15, "HSE06": 4.46}}, {"relaxed_in": "r2SCAN", "place": "the interior of TiSi", "sort": "in place of Si", "height_over_the_boundary_A": 7.1, "neighbours": "6 Ti at 2.22 to 2.86 Å and 2 Si at 2.81 Å", "replaces_atom": 134, "moved_off_that_site_A": 0.5, "counts_as_the_interface": false, "energy_eV": {"r2SCAN": 1.92}}, {"relaxed_in": "r2SCAN", "place": "the interior of TiSi", "sort": "in place of Si", "height_over_the_boundary_A": 7.1, "neighbours": "6 Ti at 2.20 to 2.92 Å and 2 Si at 2.82 to 2.83 Å", "replaces_atom": 117, "moved_off_that_site_A": 0.5, "counts_as_the_interface": false, "energy_eV": {"r2SCAN": 1.88}}], "change_in_an_electrons_potential_energy": {"about": "In r²SCAN, with the dopant on that lowest site: the median over the other atoms in slices of 4 Å, against the deep atoms of Si.", "height_over_the_boundary_A": [-30, -27, -23, -18, -13, -9, -6, -2, 2, 6, 10, 14, 16], "eV": [0.0, 0.0, 0.0, 0.0, 0.0, 0.0, 0.0, 0.0, -0.09, -0.1, -0.11, -0.11, -0.11]}, "structures": {"about": "Cartesian positions in Å, both relaxed in r²SCAN. The doped one has the lowest site at the interface, and began from PET-MAD's relaxed structure. Atoms count from 1.", "cell": [[3.8496, 5.4442, 0.0], [-7.6993, 5.4442, 0.0], [0.0, 0.0, 60.0668]], "boundary_z": 37.27, "held_atoms": [1, 2, 3, 4, 13, 14, 15, 16, 25, 26, 27, 28, 37, 38, 39, 40, 41, 42, 149, 150, 151, 152, 153, 154, 155, 156, 169, 170, 171, 172, 173, 174, 175, 176], "clean": ["Si -3.870 5.435 7.718", "Si -1.946 6.774 7.718", "Si -1.946 8.147 9.627", "Si -3.870 4.062 9.627", "Si -3.870 5.424 11.549", "Si -1.945 6.785 11.549", "Si -1.944 8.146 13.472", "Si -3.869 4.063 13.472", "Si -3.868 5.424 15.397", "Si -1.943 6.785 15.397", "Si -1.943 8.146 17.322", "Si -3.867 4.063 17.322", "Si 3.829 5.435 7.717", "Si -5.795 6.774 7.717", "Si 1.904 2.703 9.626", "Si -3.870 9.506 9.626", "Si 3.830 5.424 11.548", "Si -5.794 6.785 11.548", "Si 1.905 2.702 13.471", "Si -3.869 9.507 13.471", "Si 3.831 5.424 15.395", "Si -5.793 6.785 15.395", "Si 1.907 2.702 17.319", "Si -3.867 9.507 17.320", "Si -0.021 5.435 7.717", "Si 1.904 6.774 7.717", "Si -1.946 2.703 9.626", "Si -0.021 4.062 9.626", "Si -0.020 5.424 11.549", "Si 1.905 6.785 11.548", "Si -1.944 2.702 13.472", "Si -0.019 4.063 13.472", "Si -0.019 5.424 15.397", "Si 1.906 6.785 15.396", "Si -1.943 2.702 17.321", "Si -0.018 4.063 17.322", "H -3.870 4.567 6.501", "H -1.946 7.642 6.501", "H -3.870 10.011 6.500", "H -5.794 7.641 6.500", "H -0.020 4.567 6.501", "H -1.945 2.198 6.501", "Si -3.867 5.424 19.248", "Si -1.942 6.785 19.248", "Si -1.942 8.145 21.174", "Si -3.866 4.063 21.173", "Si -3.866 5.423 23.099", "Si -1.941 6.785 23.100", "Si -1.941 8.144 25.027", "Si -3.866 4.062 25.026", "Si -3.866 5.420 26.955", "Si -1.942 6.783 26.956", "Si -1.943 8.137 28.888", "Si -3.867 4.055 28.883", "Si 3.833 5.424 19.244", "Si -5.791 6.786 19.243", "Si 1.909 2.703 21.166", "Si -3.866 9.508 21.168", "Si 3.835 5.425 23.091", "Si -5.789 6.786 23.088", "Si 1.911 2.705 25.009", "Si -3.863 9.509 25.014", "Si 3.839 5.428 26.936", "Si -5.786 6.789 26.928", "Si 1.916 2.714 28.841", "Si -3.856 9.514 28.859", "Si -0.017 5.424 19.247", "Si 1.908 6.785 19.245", "Si -1.942 2.702 21.169", "Si -0.017 4.063 21.172", "Si -0.016 5.424 23.098", "Si 1.909 6.785 23.093", "Si -1.941 2.702 25.017", "Si -0.016 4.064 25.024", "Si -0.016 5.424 26.952", "Si 1.911 6.784 26.940", "Si -1.939 2.699 28.863", "Si -0.016 4.065 28.880", "Si -3.873 5.412 30.814", "Si -1.949 6.777 30.822", "Si -1.957 8.107 32.773", "Si -3.889 4.034 32.742", "Si -3.887 5.393 34.677", "Si -1.949 6.738 34.726", "Si -2.080 7.944 36.746", "Si -4.039 3.983 36.582", "Si -3.848 10.880 30.779", "Si -5.777 6.797 30.752", "Si 1.938 2.745 32.643", "Si -3.837 9.536 32.710", "Si 0.026 0.054 34.607", "Si -5.761 6.829 34.536", "Si 2.049 2.935 36.284", "Si -3.714 9.740 36.615", "Si -0.017 5.426 30.813", "Si 1.913 6.780 30.781", "Si -1.945 2.708 32.690", "Si -0.016 4.061 32.741", "Si -0.009 5.392 34.701", "Si 1.890 6.778 34.590", "Si -2.051 2.660 36.531", "Si -0.061 4.017 36.655", "Ti 1.283 3.524 38.951", "Ti -7.450 5.613 38.976", "Si -0.340 5.495 38.693", "Si -1.035 2.499 38.875", "Ti -1.170 4.171 40.784", "Ti 1.240 3.502 42.593", "Ti -7.474 5.580 42.590", "Ti 1.639 6.272 40.656", "Si 0.246 1.966 40.794", "Si -0.033 5.640 42.552", "Si -1.223 2.342 42.585", "Si -4.755 9.577 40.792", "Ti -1.151 4.175 44.399", "Ti 1.645 6.260 44.406", "Si 0.252 1.948 44.417", "Si -4.762 9.583 44.425", "Ti -2.688 6.306 38.860", "Ti -3.601 2.720 38.799", "Si -3.770 8.521 38.936", "Si -5.036 4.799 38.818", "Ti -5.006 6.885 40.763", "Ti -2.602 6.204 42.540", "Ti -3.651 2.860 42.541", "Ti -2.185 8.980 40.799", "Si -3.597 4.656 40.682", "Si -3.902 8.329 42.608", "Si -5.032 5.088 42.573", "Si -0.919 6.832 40.683", "Ti -5.015 6.884 44.422", "Ti -2.191 8.996 44.403", "Si -3.590 4.670 44.398", "Si -0.912 6.859 44.396", "Si -5.215 6.891 38.025", "Si 1.828 6.035 37.887", "Ti 1.243 3.489 46.245", "Ti -7.487 5.585 46.249", "Si -0.045 5.621 46.237", "Si -1.210 2.359 46.239", "Ti -1.163 4.175 48.072", "Ti 1.244 3.483 49.911", "Ti -7.496 5.581 49.913", "Ti 1.651 6.263 48.072", "Si 0.250 1.952 48.071", "Si -0.045 5.618 49.897", "Si -1.207 2.355 49.897", "Si -4.760 9.579 48.072", "Ti -1.162 4.168 51.736", "Ti 1.244 3.487 53.567", "Ti -7.494 5.583 53.567", "Ti 1.649 6.264 51.736", "Si 0.251 1.951 51.736", "Si -0.045 5.616 53.567", "Si -1.208 2.355 53.567", "Si -4.762 9.579 51.736", "Ti -2.606 6.205 46.234", "Ti -3.646 2.857 46.238", "Si -3.887 8.338 46.244", "Si -5.050 5.076 46.240", "Ti -5.014 6.892 48.073", "Ti -2.607 6.204 49.912", "Ti -3.648 2.858 49.912", "Ti -2.193 8.986 48.073", "Si -3.598 4.673 48.069", "Si -3.894 8.339 49.897", "Si -5.054 5.077 49.898", "Si -0.912 6.856 48.069", "Ti -5.011 6.890 51.736", "Ti -2.606 6.209 53.567", "Ti -3.645 2.861 53.567", "Ti -2.201 8.986 51.736", "Si -3.599 4.673 51.736", "Si -3.894 8.338 53.567", "Si -5.058 5.077 53.567", "Si -0.912 6.857 51.736"], "doped": ["Si -3.870 5.435 7.340", "Si -1.946 6.774 7.339", "Si -1.946 8.147 9.248", "Si -3.870 4.062 9.248", "Si -3.859 5.407 11.175", "Si -1.934 6.768 11.166", "Si -1.925 8.108 13.097", "Si -3.849 4.025 13.091", "Si -3.840 5.367 15.021", "Si -1.915 6.729 15.016", "Si -1.906 8.070 16.948", "Si -3.830 3.987 16.939", "Si 3.829 5.435 7.339", "Si -5.795 6.774 7.339", "Si 1.904 2.703 9.247", "Si -3.870 9.506 9.247", "Si 3.841 5.406 11.175", "Si -5.783 6.768 11.165", "Si 1.925 2.664 13.096", "Si -3.849 9.470 13.091", "Si 3.859 5.367 15.022", "Si -5.765 6.729 15.014", "Si 1.944 2.626 16.946", "Si -3.830 9.432 16.940", "Si -0.021 5.435 7.339", "Si 1.904 6.774 7.339", "Si -1.946 2.703 9.248", "Si -0.021 4.062 9.248", "Si -0.009 5.407 11.176", "Si 1.916 6.767 11.165", "Si -1.925 2.664 13.096", "Si 0.000 4.025 13.091", "Si 0.010 5.367 15.022", "Si 1.935 6.728 15.014", "Si -1.906 2.626 16.945", "Si 0.019 3.987 16.941", "H -3.870 4.567 6.123", "H -1.946 7.642 6.123", "H -3.870 10.011 6.122", "H -5.794 7.641 6.122", "H -0.020 4.567 6.123", "H -1.945 2.198 6.122", "Si -3.821 5.329 18.870", "Si -1.896 6.691 18.867", "Si -1.886 8.032 20.800", "Si -3.811 3.950 20.787", "Si -3.803 5.292 22.717", "Si -1.877 6.653 22.721", "Si -1.867 7.993 24.657", "Si -3.792 3.911 24.631", "Si -3.783 5.255 26.558", "Si -1.858 6.616 26.582", "Si -1.846 7.955 28.524", "Si -3.774 3.874 28.468", "Si 3.879 5.329 18.872", "Si -5.746 6.691 18.864", "Si 1.963 2.589 20.796", "Si -3.810 9.394 20.791", "Si 3.899 5.291 22.722", "Si -5.726 6.655 22.714", "Si 1.983 2.554 24.645", "Si -3.789 9.357 24.643", "Si 3.922 5.256 26.574", "Si -5.705 6.621 26.561", "Si 2.006 2.527 28.489", "Si -3.763 9.327 28.499", "Si 0.028 5.329 18.873", "Si 1.954 6.690 18.862", "Si -1.887 2.587 20.792", "Si 0.037 3.949 20.792", "Si 0.046 5.290 22.725", "Si 1.972 6.650 22.707", "Si -1.869 2.547 24.635", "Si 0.054 3.910 24.645", "Si 0.061 5.248 26.582", "Si 1.989 6.606 26.546", "Si -1.856 2.499 28.470", "Si 0.066 3.864 28.503", "Si -3.768 5.230 30.382", "Si -1.832 6.575 30.457", "Si -1.812 7.892 32.425", "Si -3.758 3.842 32.276", "Si -3.747 5.238 34.166", "Si -1.806 6.614 34.467", "Si -1.939 7.962 36.556", "Si -3.804 3.511 35.760", "Si -3.743 10.669 30.433", "Si -5.683 6.607 30.409", "Si 2.034 2.546 32.323", "Si -3.697 9.290 32.360", "Si 0.182 -0.232 34.273", "Si -5.643 6.624 34.219", "Si 2.201 2.685 36.048", "Si -3.649 9.638 36.408", "Si 0.067 5.190 30.451", "Si 1.998 6.546 30.370", "Si -1.862 2.437 32.278", "Si 0.041 3.817 32.392", "Si 0.027 5.086 34.398", "Si 2.001 6.337 34.055", "Si -1.862 2.185 35.930", "Si 0.046 3.632 36.342", "Ti 1.226 3.635 38.795", "Ti -7.531 5.646 38.907", "Si -0.258 5.726 38.830", "Si -1.055 2.549 38.832", "Ti -1.184 4.255 40.769", "Ti 1.202 3.552 42.572", "Ti -7.516 5.634 42.566", "Ti 1.619 6.354 40.687", "Si 0.209 2.034 40.738", "Si -0.052 5.698 42.566", "Si -1.236 2.402 42.573", "Si -4.824 9.637 40.749", "Ti -1.176 4.218 44.400", "Ti 1.627 6.317 44.418", "Si 0.229 1.994 44.407", "Si -4.794 9.631 44.418", "Ti -2.709 6.373 38.927", "Ti -3.588 2.924 38.800", "Si -3.834 8.565 38.902", "Si -5.150 4.834 38.871", "Ti -5.059 6.950 40.776", "Ti -2.630 6.269 42.545", "Ti -3.660 2.929 42.561", "Ti -2.258 9.034 40.833", "Si -3.642 4.734 40.708", "Si -3.948 8.388 42.605", "Si -5.072 5.141 42.589", "Si -0.921 6.949 40.719", "Ti -5.040 6.934 44.427", "Ti -2.223 9.037 44.412", "Si -3.612 4.725 44.406", "Si -0.935 6.905 44.400", "Si -5.230 6.898 38.002", "Si 1.801 6.102 37.755", "Ti 1.223 3.523 46.245", "Ti -7.507 5.619 46.242", "Si -0.063 5.656 46.237", "Si -1.222 2.395 46.240", "Ti -1.175 4.197 48.071", "Ti 1.237 3.496 49.911", "Ti -7.502 5.594 49.909", "Ti 1.641 6.289 48.070", "Si 0.238 1.976 48.069", "Si -0.051 5.630 49.895", "Si -1.212 2.367 49.898", "Si -4.773 9.603 48.072", "Ti -1.162 4.168 51.736", "Ti 1.244 3.487 53.567", "Ti -7.494 5.583 53.567", "Ti 1.649 6.264 51.736", "Si 0.251 1.951 51.736", "Si -0.045 5.616 53.567", "Si -1.208 2.355 53.567", "Si -4.762 9.579 51.736", "Ti -2.623 6.246 46.241", "Ti -3.661 2.893 46.235", "Si -3.910 8.376 46.244", "Si -5.070 5.111 46.244", "Ti -5.027 6.915 48.075", "Ti -2.612 6.217 49.914", "Ti -3.653 2.870 49.908", "Ti -2.206 9.009 48.072", "Si -3.609 4.697 48.069", "Si -3.900 8.352 49.896", "Si -5.061 5.088 49.899", "Si -0.923 6.879 48.070", "Ti -5.011 6.890 51.736", "Ti -2.606 6.209 53.567", "Ti -3.645 2.861 53.567", "Ti -2.201 8.986 51.736", "Si -3.598 4.673 51.736", "Si -3.894 8.338 53.567", "Si -5.058 5.077 53.567", "Si -0.912 6.857 51.736", "Cl -2.562 4.748 37.201"]}, "notes_on_the_results": {"warnings": ["At the interface r²SCAN puts Cl 1.03 eV lower in place of Si, so the main values aren't those of its lowest site.", "HSE06 puts another of the sites 0.11 eV under r²SCAN's lowest, which the main values keep.", "In r²SCAN the fit leaves TiSi under a mean pressure of 5.2 GPa, which can move a misfitting dopant's energy there by tenths of an eV from a relaxed film's.", "Inside TiSi, r²SCAN puts Cl 2.27 eV lower in place of Si, so the main value from there isn't counted from its lowest site.", "In r²SCAN the segregation energy from TiSi changes by +0.21 eV at the lower density, so the main value isn't a lone dopant's."]}, "run_times": ["r²SCAN relaxation in our DFT code, 51 runs (176 to 177 atoms): 237 to 1,037 s each on 16 vCPUs (AMD EPYC, Intel Xeon).", "search of the dopant's sites with the learned potential PET-MAD (176 atoms): 704 s on 16 vCPUs (Intel Xeon).", "r²SCAN single point in our DFT code, 27 runs (2 to 177 atoms): 3 to 806 s each on 16 vCPUs (AMD EPYC).", "run in our DFT code that needed a larger machine, 5 runs (177 atoms): 791 to 1,929 s each on 16 vCPUs (AMD EPYC).", "r²SCAN relaxation in our DFT code, 9 runs (177 to 353 atoms): 322 to 900 s each on 32 vCPUs (AMD EPYC).", "HSE06 single point in our DFT code, 12 runs (176 to 177 atoms): 311 to 450 s each on 32 vCPUs (AMD EPYC).", "HSE06 single point in our DFT code, 4 runs (2 to 177 atoms): 7 to 312 s each on 16 vCPUs (AMD EPYC).", "HSE06 single point in our DFT code, 3 runs (176 to 177 atoms): 2,826 to 6,432 s each on 60 vCPUs (AMD EPYC, Intel Xeon).", "r²SCAN single point in our DFT code, 4 runs (352 to 353 atoms): 238 to 601 s each on 32 vCPUs (AMD EPYC).", "r²SCAN band edges of a bulk crystal in our DFT code, 2 runs (2 atoms): 5 s each on 16 vCPUs (AMD EPYC).", "HSE06 band edges of a bulk crystal in our DFT code (2 atoms): 7 s on 16 vCPUs (AMD EPYC)."]}